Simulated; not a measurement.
{"formula": "Cu3(AsO4)2", "space_group": "P-1", "property": "vacancy", "of": {"defect": "Cu vacancy", "site": ["Cu", "1a", 0, 0, 0], "charge": 0}, "method": {"name": "r²SCAN supercell, relaxed in a fixed cell", "program": "dft", "known_error": "In 25 pure metals the vacancy's energy was 0.3 eV from the measured one on average and up to 1.1 eV off, and five vacancies other than O's in compounds with a gap were 0.2 to 1.1 eV too low; no alloy or metallic compound was checked, and of magnetic compounds only two oxides, whose O vacancies were 0.3 and 0.9 eV too high."}, "notes": ["It is in an antiferromagnetic supercell of 104 atoms that repeats every 11.0 Å.", "In the compound the chemical potential of Cu is at most its element's, and wherever it is lower, the vacancy costs less by as much.", "Only the neutral defect was calculated, though in a crystal with a gap a charged one may cost less.", "An element's sites are numbered in the order in which the structure lists them.", "The remaining notes are on the crystal's structure and ground state.", "r²SCAN can choose the wrong magnetic order, or give one to a crystal that really has none."], "caution": "Some of these results are doubtful; see the notes after them.", "values": {"formation_energy_with_its_atom_put_in_its_element_eV": 3.61, "the_same_with_no_atom_moved_eV": 4.75, "element_as": "fcc Cu (space group Fm-3m)", "change_of_net_moment_muB": 1.0}, "structure": {"cell": {"a": 5.038, "b": 5.499, "c": 6.344, "alpha": 71.34, "beta": 86.68, "gamma": 68.29}, "sites": [["Cu", "1a", 0, 0, 0], ["Cu", "2i", 0.2623, 0.1997, 0.3288], ["As", "2i", 0.3616, 0.346, 0.7825], ["O", "2i", 0.1426, 0.6635, 0.6392], ["O", "2i", 0.2157, 0.2127, 0.0236], ["O", "2i", 0.315, 0.6551, 0.1607], ["O", "2i", 0.3789, 0.1232, 0.6379]], "relaxed_in": "r²SCAN", "starting_structure": "a calculated one from the Materials Project"}, "ground_state": {"method": "r²SCAN", "program": "dft", "energy_above_hull_meV_per_atom": 0, "magnetic_order": "antiferromagnetic"}, "notes_on_the_results": {"notes": ["Of the sites that DFT relaxed, the cheapest is Cu1.", "Relaxing moves the nearest atoms: 4 O by between 0.19 Å inwards and 0.33 Å outwards. The distances that shorten by 0.4 Å or more, to under 3.6 Å, are 2 Cu–O from 2.50 to 1.96 Å.", "The crystal's gap in r²SCAN is 1.43 eV, and the vacancy leaves 2.0 empty states in it, about 1.0 eV above the valence band, and 2.0 empty states about 0.2 eV above the valence band.", "Many real oxides, nitrides and halides trap a hole on one or two anions beside a cation's vacancy, and a functional without exact exchange tends to spread it. So such a vacancy's empty levels may lie much deeper in the gap, and nothing here shows that it is a shallow acceptor.", "A learned potential (PET-OMat) gave DFT its first guesses. It also pushed the atoms around this vacancy to look for other minima, and the lowest that it reached in that way led DFT to a higher form. From the undistorted crystal, DFT reached the same energy. Seven further starting structures for DFT had a new bond between two of the vacancy's anions. Those gave no clearly lower form. Also relaxed: Cu2 from its first guess, 0.28 eV higher (its largest move is O's 0.55 Å and its shortest new contact is Cu–O at 2.76 Å); Cu2 from the undistorted crystal, 0.30 eV higher (its largest move is O's 0.29 Å); Cu1 from a pushed guess, 0.56 eV higher (its largest move is Cu's 2.13 Å and its shortest new contact is Cu–O at 1.99 Å); Cu1 from a starting structure with bonded anions, 1.26 eV higher.", "The remaining notes are on the crystal's structure and ground state.", "Without a U, the gap in r²SCAN of a compound with moments on an open d shell can be several times too narrow."]}, "run_times": {"this_property": ["The learned potential PET-OMat, relaxations of a supercell with a vacancy (103 atoms, 2 defect positions): 3.6 min on 16 vCPUs (AMD EPYC).", "r²SCAN relaxation in a fixed cell, 13 runs (8 k-points, spin-polarised): from 1.8 min (103 atoms, 10 steps) to 14 min (103 atoms, 16 steps) on 16 vCPUs, summing to 86 min.", "r²SCAN single point, 12 runs (103 atoms, spin-polarised): from 30 s to 3.9 min (both of those: 8 k-points) on 16 vCPUs, summing to 23 min.", "r²SCAN single point, 2 runs (26 atoms, spin-polarised): 40 s (72 k-points) and 41 s (32 k-points) on 4 vCPUs (Intel Xeon).", "Together these used 30 vCPU-hours.", "Its runs, timed or not, include those on the perfect crystal, but not any shared ones behind its element's energy."]}}